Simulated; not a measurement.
{"formula": "NH4Sn(SO4)F", "space_group": "P2_1/c", "property": "effective masses", "method": {"name": "r²SCAN+rVV10 without spin–orbit coupling or phonons, as the bare bands' conductivity masses, averaged over each edge's carriers at 300 K", "program": "The DFT code and BoltzTraP2 26.3.1", "known_error": "We have no test on bands as narrow as its holes', whose masses depend strongly on the functional, and whose real carriers often hop as small polarons, while in our tests the electrons' masses of 12 semiconductors were 8% off HSE06's."}, "notes": ["A carrier's mass is the harmonic mean over directions.", "The distance to the next band is the least at one k-point, among the states within 0.1 eV of the edge.", "Spin–orbit coupling on its heavy atoms can change the masses markedly.", "Coordinates of k are in the reciprocal axes of the conventional cell.", "The remaining notes are on the crystal's structure and ground state.", "The gap in r²SCAN+rVV10 is typically 20 to 30% too narrow, by our tests."], "caution": "The crystal's structure or ground state is in some doubt; see the notes after the results.", "structure": {"cell": {"a": 4.79, "b": 13.935, "c": 8.107, "beta": 89.87}, "sites": [["N", "4e", 0.2354, 0.0518, 0.2399], ["H", "4e", 0.048, 0.0743, 0.2885], ["H", "4e", 0.2325, 0.06, 0.1138], ["H", "4e", 0.2641, -0.0198, 0.2645], ["H", "4e", 0.3979, 0.0902, 0.2901], ["Sn", "4e", 0.1823, 0.7388, 0.9757], ["S", "4e", 0.2793, 0.1443, 0.765], ["O", "4e", 0.1231, 0.1307, 0.6063], ["O", "4e", 0.2045, 0.2405, 0.8323], ["O", "4e", 0.2161, 0.0674, 0.8805], ["O", "4e", 0.4162, 0.6439, 0.7753], ["F", "4e", 0.2708, 0.6309, 0.1363]], "relaxed_in": "r²SCAN+rVV10", "starting_structure": "a measured one from the Crystallography Open Database"}, "values": {"electron_mass_mₑ": 1.1, "electron_masses_by_direction_mₑ": {"at 19° from a": 0.63, "at 19° from the normal to the ab plane": 1.2, "along b": 4.8}, "electron_mass_within_layers_mₑ": 0.82, "electron_density_of_states_mass_mₑ": 1.4, "effective_density_of_conduction_states_at_300_K_per_cm3": 4.3e+19, "conduction_bottom_at": "zone-boundary point k = (0.5, 0, 0)", "distance_to_the_next_conduction_band_eV": 0.0, "hole_mass_mₑ": 7.0, "hole_masses_by_direction_mₑ": {"at 2° from [101]": 3.4, "at 29° from the normal to the bc plane": 9.7, "along b": 31}, "hole_mass_within_layers_mₑ": 5.1, "hole_density_of_states_mass_mₑ": 10, "effective_density_of_valence_states_at_300_K_per_cm3": 8e+20, "valence_top_at": "near k = (0.26, 0.06, −0.33)", "distance_to_the_next_valence_band_eV": 0.0}, "ground_state": {"method": "r²SCAN+rVV10", "program": "dft", "energy_above_hull_meV_per_atom": 45, "magnetic_order": "none"}, "notes_on_the_results": {"notes": ["The remaining notes are on the crystal's structure and ground state.", "Learned potentials relaxed some other structures of this formula and put them higher, and DFT didn't calculate them, so one may still be lower."]}, "run_times": {"this_property": ["r²SCAN+rVV10 single point with band energies, 6 runs (48 atoms, 20 k-points): from 12 s (bands at 1 k-point) to 73 s (bands at 320 k-points) on 16 vCPUs (AMD EPYC), summing to 4.2 min.", "BoltzTraP2, band interpolation and Boltzmann transport (48 atoms, 6 bands, 500 irreducible k-points): 3 s on 4 vCPUs (Intel Xeon).", "Together these used 67 vCPU-minutes."]}}